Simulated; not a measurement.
{"series": "Sn on Ge's site in different crystals", "what_changes": "the host, in order of its band gap", "about": "These values are gathered from the members' own records, and the series may have further members that aren't given here. A pair of members is compared in the methods that have both. The methods disagree on it if two put it in opposite orders, each by more than any stated margin, and it's otherwise too close to tell if one is within that margin. Signs are counted likewise. A percentage is null where the mean size is within the margin. Agreement between methods doesn't show that they're right.", "quantities": [{"quantity": "formation energy from the elements at 0 K, with the Fermi level in mid-gap, in eV", "methods_and_checks": ["The guest comes from its element at 0 K, and any atom that it replaces returns to its own, so no compound limits their chemical potentials. The Fermi level is in the middle of HSE06's gap, and each method has its own lowest charge there. The elements have r²SCAN's structures and magnetic orders in each method, but for weak moments and moves worth under 0.05 eV, and any change that r²SCAN found in a larger supercell is added in each. Unless it's noted otherwise, the r²SCAN and rev-vdW-DF2 values are VASP's, shifted by our DFT code's difference from it on single points in r²SCAN. The HSE06 value comes from the same code and supercells as its levels, with no dispersion forces. The rev-vdW-DF2 value comes from single points in VASP on r²SCAN's structures and spins, at each charge within 0.5 eV of the lowest in r²SCAN. HSE06's and rev-vdW-DF2's formation energies haven't been checked against measurements."], "members": [{"member": "Ge (Fd-3m)", "r²SCAN": 0.3, "HSE06": 0.32, "rev-vdW-DF2": 0.43}, {"member": "GeTe (R3m)", "r²SCAN+rVV10": -0.34, "HSE06": -0.27, "rev-vdW-DF2": -0.18}, {"member": "GeSi3 (P-4m2)", "r²SCAN": 0.58, "HSE06": 0.57, "rev-vdW-DF2": 0.61}, {"member": "GeSi (F-43m)", "r²SCAN": 0.56, "HSE06": 0.55, "rev-vdW-DF2": 0.61}, {"member": "GeSe (Pnma)", "r²SCAN+rVV10": -0.48, "HSE06": -0.39, "rev-vdW-DF2": -0.34}, {"member": "Ge4Se3S (P-1)", "r²SCAN+rVV10": -0.5, "HSE06": -0.4, "rev-vdW-DF2": -0.34}, {"member": "Ge4SeS3 (P-1)", "r²SCAN+rVV10": -0.48, "HSE06": -0.37, "rev-vdW-DF2": -0.31}, {"member": "GeSe2 (I-42d)", "r²SCAN+rVV10": -0.17, "HSE06": -0.04, "rev-vdW-DF2": -0.09}, {"member": "GeO2 (P4_2/mnm)", "r²SCAN": 0.49, "HSE06": 0.6, "rev-vdW-DF2": 0.82}, {"member": "GeO2 (P3_121)", "r²SCAN": 0.93, "HSE06": 1.2, "rev-vdW-DF2": 0.79}], "agreement": {"margin": 0.1, "all methods": {"on_each_member's_sign": {"agree": 9, "disagree": 0, "too_close_to_tell": 1}, "on_each_pair's_order": {"agree": 36, "disagree": 0, "too_close_to_tell": 9}}, "rev-vdW-DF2 against HSE06": {"on_each_member's_sign": {"agree": 9, "disagree": 0, "too_close_to_tell": 1}, "on_each_pair's_order": {"agree": 36, "disagree": 0, "too_close_to_tell": 9}, "mean_difference": 0.023, "mean_absolute_difference_as_percent_of_the_mean_size": 24.4, "mean_absolute_difference_in_changes_between_members_as_percent_of_their_mean_size": 24.5}, "r²SCAN against HSE06": {"on_each_member's_sign": {"agree": 5, "disagree": 0}, "on_each_pair's_order": {"agree": 7, "disagree": 0, "too_close_to_tell": 3}, "mean_difference": -0.076, "mean_absolute_difference_as_percent_of_the_mean_size": 13.0, "mean_absolute_difference_in_changes_between_members_as_percent_of_their_mean_size": 37.6}, "r²SCAN+rVV10 against HSE06": {"on_each_member's_sign": {"agree": 4, "disagree": 0, "too_close_to_tell": 1}, "on_each_pair's_order": {"agree": 6, "disagree": 0, "too_close_to_tell": 4}, "mean_difference": -0.1, "mean_absolute_difference_as_percent_of_the_mean_size": 34.0, "mean_absolute_difference_in_changes_between_members_as_percent_of_their_mean_size": 16.7}}}]}